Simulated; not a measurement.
{"formula": "RbCePo2", "space_group": "P6_3/mmc", "property": "a calculation that gave no result", "of": {"calculation": "harmonic phonons", "settings": {"functional": "r2SCAN", "listed": true}}, "method": {"name": "harmonic phonons, for the crystal as relaxed in r²SCAN+rVV10", "program": "dft"}, "notes": ["The remaining notes are on the crystal's structure and ground state.", "One compound that might be among its lowest competing phases, Ce₁₀Po₁₉ (structure by analogy, space group P4_2/n, with 58 atoms in its primitive cell), went uncalculated, so the energy above the hull may be too low.", "Nearly all the compounds of Po from which the hull is built are copies of like elements' compounds, so a missing competing phase is likelier than usual.", "r²SCAN leaves the 4f electron of trivalent Ce at the Fermi level, which can make an insulator a metal. A partly filled 4f shell has several states in r²SCAN, and a calculation can end in one that is up to 0.1 eV per atom above the lowest.", "r²SCAN+rVV10 can choose the wrong magnetic order, or give one to a crystal that really has none."], "caution": "Some of these results are doubtful; see the notes after them.", "structure": {"cell": {"a": 4.728, "c": 17.349}, "sites": [["Rb", "2c", "1/3", "2/3", 0.25], ["Ce", "2a", 0, 0, 0], ["Po", "4f", "1/3", "2/3", 0.6051]], "relaxed_in": "r²SCAN+rVV10", "starting_structure": "a calculated one, made by putting other elements into a structure from the Materials Project or the Crystallography Open Database, with its cell estimated from like compounds, by learned potentials and a fit to DFT's volumes"}, "ground_state": {"method": "r²SCAN+rVV10", "program": "dft", "energy_above_hull_meV_per_atom": 0, "magnetic_order": "antiferromagnetic", "kind_of_order_is_decided_in_this_method": false}, "notes_on_the_results": {"notes": ["The spectrum isn't settled, since shifts of the atoms by about 0.003 Å changed the energy or the moments by more than harmonic forces allow.", "The remaining notes are on the crystal's structure and ground state.", "The magnetic order is undecided, since the states that were compared may fill their orbitals differently.", "Relaxing the crystal in its magnetic order failed or led to another order, so its structure is not its own minimum.", "The ground state's band edges weren't searched for again with spin–orbit coupling, so its gap with that may be too wide.", "Beside the open 4f shell of trivalent Ce, the gap in r²SCAN+rVV10 usually opens at the 4f levels, and one of this size was typically a third of HSE06's in our tests."]}, "run_times": {"this_calculation": ["r²SCAN+rVV10 single point, 17 runs (spin-polarised): from 7.9 min to 1.7 h (both of those: 16 atoms, 48 k-points) on 16 vCPUs, summing to 14 h.", "r²SCAN+rVV10 single point, with its SCF unconverged, 4 runs (spin-polarised): from 40 min (16 atoms, 48 k-points) to 87 min (32 atoms, 24 k-points) on 16 vCPUs (Intel Xeon), summing to 4.6 h.", "Together these used 293 vCPU-hours."]}}